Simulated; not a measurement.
{"formula": "NaSeH", "space_group": "R3m", "property": "band gap under pressure", "method": {"name": "r²SCAN, from cells of slightly less and more volume with the shape and atoms relaxed, at 0 K", "program": "dft", "known_error": "In our tests of r²SCAN on nine mostly stiff crystals without moments, the gap's dE/d ln V was on average 1.0 eV from the measured one and its dE/dP 7 meV per GPa, though a soft crystal's error per GPa can be many times that."}, "notes": ["The remaining notes are on the crystal's structure and ground state.", "The gap in r²SCAN is typically 20 to 30% too narrow, by our tests."], "structure": {"cell": {"a": 4.633, "c": 9.366}, "sites": [["Na", "3a", 0, 0, 0], ["H", "3a", 0, 0, 0.3517], ["Se", "3a", 0, 0, 0.5087]], "relaxed_in": "r²SCAN", "starting_structure": "a calculated one from the Alexandria database"}, "values": {"gap_slope_with_pressure_meV_per_GPa": 121, "gap_slope_with_log_volume_eV": -2.43, "least_direct_gap_slope_with_log_volume_eV": -2.43, "hydrostatic_bulk_modulus_GPa": 20.0}, "ground_state": {"method": "r²SCAN", "program": "dft", "energy_above_hull_meV_per_atom": 0, "band_gap_eV": 3.18, "magnetic_order": "none"}, "notes_on_the_results": {"notes": ["With 2% less and more volume (steps of 0.02 in ln V), and the shape and atoms relaxed, the pressure changes by +0.42 and −0.38 GPa, which is a bulk modulus of 20.0 GPa. Each 1% of volume changes a by 0.32% and c by 0.36%.", "The r²SCAN gap changes by +49 meV when squeezed and by −48 meV when stretched, so dE/d ln V is −2.43 eV and dE/dP is 121.5 meV per GPa.", "The gap stays direct, so the least direct gap has nearly the same slope."]}, "run_times": {"this_property": ["r²SCAN relaxation in a fixed cell, 5 runs (3 atoms, 676 k-points): from 7 s (1 step) to 16 s (4 steps) on 4 vCPUs (Intel Xeon), summing to 50 s.", "r²SCAN single point with band energies, 3 runs (3 atoms, 175 k-points, bands at 60 k-points): 4 to 5 s each on 4 vCPUs (Intel Xeon), summing to 14 s.", "Together these used 4.3 vCPU-minutes."]}}